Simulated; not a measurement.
{"formula": "SrBi2F8", "space_group": "C2/m", "property": "refractive index and optical absorption", "method": {"name": "r²SCAN by independent particles, moved to HSE06's gap, without excitons, local fields, phonons or spin–orbit coupling", "program": "dft", "known_error": "In our tests on 54 crystals with direct gaps over 1.2 eV, it missed the refractive index measured below the gap by 3% on average, while Abbe numbers were about a quarter too high, and absorption near the edge was often only half the measured."}, "notes": ["If p, d or f levels of Bi form a band edge, spin–orbit coupling mixes them, which can brighten a weak or forbidden transition, though not one that parity forbids, and can shrink the spread between polarisations.", "The onsets share the error of HSE06's gap. In our tests on 56 compounds of Tl, Pb or Bi, HSE06 without spin–orbit coupling missed the measured gap by 0.5 eV on average, and was usually too wide.", "Coordinates of k are in the reciprocal axes of the conventional cell.", "The remaining notes are on the crystal's structure and ground state.", "Without spin–orbit coupling, the gap in r²SCAN of a compound of Pb, Bi or Po can be far wider than the real one, as it is in PbTe and Bi₂Te₃.", "With spin–orbit coupling a gap in r²SCAN is usually too narrow, so it needn't be nearer the real one than the gap without."], "caution": "Some of these results are doubtful; see the notes after them.", "structure": {"cell": {"a": 7.116, "b": 10.531, "c": 4.311, "beta": 102.77}, "sites": [["Sr", "2a", 0, 0, 0], ["Bi", "4h", 0, 0.3212, 0.5], ["F", "4g", 0, 0.2397, 0], ["F", "4i", 0.3652, 0, 0.1878], ["F", "8j", 0.1853, 0.134, 0.5737]], "relaxed_in": "r²SCAN", "starting_structure": "a calculated one, made by putting other elements into a structure from the Materials Project or the Crystallography Open Database and relaxing it with the learned potential PET-OMat"}, "values": {"refractive_index_at_long_wavelengths": 1.73, "electronic_permittivity": 3.01, "refractive_index_at_589_nm": 1.76, "refractive_index_at_589_nm_by_polarisation": {"at 29° from c": 1.74, "at 17° from a": 1.76, "along b": 1.77}, "birefringence_at_long_wavelengths": 0.033, "birefringence_at_589_nm": 0.032, "abbe_number": 44, "onset_of_direct_absorption_at_1_per_μm_eV": 6.4, "onset_above_band_gap_eV": 0.56, "onset_of_direct_absorption_at_10_per_μm_eV": 6.46, "direct_absorption_at_589_nm_per_μm": 0, "efficiency_of_an_ideal_solar_cell_0.5_μm_thick_by_direct_absorption_percent": 0.0}, "ground_state": {"method": "r²SCAN", "program": "dft", "energy_above_hull_meV_per_atom": 29, "magnetic_order": "none"}, "notes_on_the_results": {"notes": ["Every transition is moved up by 0.88 eV, which makes the least direct gap 5.95 eV, as in HSE06. The band gap in HSE06 is 5.84 eV, and without phonons nothing is absorbed between the two.", "The transition across r²SCAN's least direct gap, at a point near k = (0.27, 0, 0.46), is forbidden or nearly so: its Kane energy 2|p|²/m is under 0.01 eV. The first transition at that point whose mean Kane energy is 1 eV or more lies 0.51 eV higher.", "Direct absorption that is under 1 per μm, but can still matter in a thick piece, begins at the least direct gap of 5.95 eV.", "Some polarisation reaches 1 per μm at 6.34 eV, and at 6.49 eV all of them do, a spread of 0.15 eV. The first polarisation lies along b and the last at 6° from a, 90° apart.", "Up to 13 eV, the mean ε₂, smoothed, has peaks of 4.0 at 7.4 eV and 4.3 at 9.3 eV.", "Spin–orbit coupling, which is left out, narrows the least direct gap by 0.82 eV, and may move the onsets by as much."]}, "run_times": {"this_property": ["HSE06 single point with band energies (11 atoms, 36 k-points, bands at 5 k-points): 14 s on 16 vCPUs (AMD EPYC).", "r²SCAN single point with independent-particle optics, 2 runs (11 atoms, 120 k-points): 14 s (1 k-point for the optics, 27 empty bands) and 2.8 min (39 empty bands) on 4 vCPUs (AMD EPYC).", "Together these used 16 vCPU-minutes."]}}